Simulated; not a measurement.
{"formula": "KHgAs", "space_group": "P6_3/mmc", "property": "Bader charges", "method": {"name": "r²SCAN+rVV10, with Bader's analysis of the density", "program": "our DFT code", "known_error": "In our tests on over 100 crystals, our DFT code's and VASP's mean charges of an element differed by 0.01 e in the median, and by about 0.3 e at most, in perchlorates, where our DFT code's match a calculation with all the electrons."}, "notes": ["A Bader charge is not an oxidation state: in a salt it's usually smaller, and in an alloy it also counts how the atoms share the space.", "Our own script averages the atoms' charges, and gives any maximum of the density on a bond between two like atoms of a non-metal or metalloid to those atoms.", "Electrons between the atoms, as in an electride, count as an atom's unless the density has a maximum there.", "The values leave out spin–orbit coupling."], "caution": "The crystal's structure or ground state is in some doubt; see the notes after the results.", "structure": {"cell": {"a": 4.54, "c": 9.733}, "sites": [["K", "2a", 0, 0, 0], ["Hg", "2c", "1/3", "2/3", 0.25], ["As", "2d", "1/3", "2/3", 0.75]], "relaxed_in": "r²SCAN+rVV10", "starting_structure": "a measured one from the Crystallography Open Database"}, "values": {"mean_charges_e": {"K": 0.79, "Hg": -0.11, "As": -0.67}, "mean_basin_volumes_Å3": {"K": 21.5, "Hg": 31.2, "As": 34.2}}, "ground_state": {"method": "r²SCAN+rVV10", "program": "our DFT code", "energy_above_hull_meV_per_atom": 0, "magnetic_order": "none"}, "notes_on_the_results": {"notes": ["The remaining notes are on the crystal's structure and ground state.", "Learned potentials relaxed some other structures of this formula and put them higher, and DFT didn't calculate them, so one may still be lower.", "The ground state's bands, in r²SCAN+rVV10, touch or overlap only slightly, and that functional can close a real gap.", "Spin–orbit coupling takes the ground state's density of states at the Fermi level from 0.03 to 0.01 per eV per atom."]}, "run_times": {"this_property": ["Our DFT code, r²SCAN+rVV10 single point with Bader charges (6 atoms, 605 k-points): 16 s on 4 vCPUs (AMD EPYC)."]}}